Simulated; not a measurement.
{"title": "HBr turning OH into H₂O, on hydroxylated monoclinic HfO₂(-111), with 2.3 terminal OH, 2.3 bridging OH and 2.3 H₂O per nm²", "sort": "an anion's removal by an acid", "process": "chemical etching, by neutral molecules or atoms in a vacuum, with no ions, light or solvent", "equation": "*Hf + *OH + HBr(g) → *Hf–Br + H₂O(g)", "notation": "A star marks an atom that is bound to the rest of the solid, a dot a dangling bond, and (g) one molecule or atom in the gas.", "surface": "hydroxylated monoclinic HfO₂(-111), with 2.3 terminal OH, 2.3 bridging OH and 2.3 H₂O per nm².", "molecules": ["HBr, hydrogen bromide"], "series": [{"series": "A molecule parts over two of the surface's atoms (the proton's relay: none; the surface: hydroxylated monoclinic HfO₂(-111), with 2.3 terminal OH, 2.3 bridging OH and 2.3 H₂O per nm²; the atoms to which its halves are drawn: Hf and OH)", "what_changes": "the etchant", "here": "HBr"}, {"series": "A molecule parts over two of the surface's atoms (the etchant: HBr; the proton's relay: none; the atoms to which its halves are drawn: a cation and OH)", "what_changes": "the surface and its site", "here": "hydroxylated monoclinic HfO₂(-111), with 2.3 terminal OH, 2.3 bridging OH and 2.3 H₂O per nm²; Hf and OH"}], "method": {"slab": "The slab was cut from the bulk crystal, with 3 trilayers, of which the lowest is held. Water was partly split on it, at places that were sought with the learned potential PET-MAD and ranked in r²SCAN+rVV10. Its back has the same ending, which is held too. For this record DFT relaxed all but the 54 held atoms of the slab's 144 (Hf₃₆H₂₄O₈₄), in a periodic cell of 11.87 by 12.09 Å at 114° (1.31 nm²) that is 27.5 Å high.", "dft": "Plane-wave PAW DFT, with a cutoff of 540 eV (around which the plane waves fade out), the Γ point alone, Gaussian smearing of 0.01 eV and a dipole correction. Each gas is one molecule in a box, at the same cutoff. Structures were converged on r²SCAN+rVV10's own forces, to 0.03 eV/Å unless a doubt says otherwise, by our optimiser, in which a learned potential only chooses the next point. Each energy is then a single point with a search for lower electronic states, magnetic ones included. The values in HSE06-D3(BJ), rev-vdW-DF2, RPBE and ωB97M-V are such single points on r²SCAN+rVV10's structures, and not those methods' own minima or saddles. RPBE has no dispersion term, so can put a state that dispersion binds, as it does a large adsorbed molecule, far too high.", "search": "Paths were searched with the potential PET-MAD (PET-MAD-S 1.6, learned from r²SCAN without spin), with D3(BJ) added. From 5 choices of reacting atoms it relaxed 155 poses with the bonds half made, tried to climb from 8 of them to saddles, and drove the bonds from 16 other starts, and found 15 paths, repeats included. The choices were of these sorts: over two bonded atoms; over two atoms that aren't bonded. One of the lowest paths was then tried in DFT. A lower path, or another reaction altogether, may exist. Any barrier between the gas and the path's start wasn't searched for in DFT. Beside those counts, a second search from 27 new starts, with another learned potential, offered DFT no further path. The lowest product was also sought by a second search, from new starts.", "zero_point_terms": "They are harmonic, from the vibrations of 13 atoms at and around the reacting bonds, with all the others held."}, "known_errors": ["This sort of step hasn't been checked against measurements. Where 17 saddles from the same search were set against experiments, mostly for small molecules on silicon and metals, r²SCAN+rVV10's energy from the gas was off by 0.38 eV on average (70% of their mean size), and too low in 16.", "In a random 44 steps with a whole barrier, a harder search from another seed moved that by a mean 0.04 eV (3%), and lowered no highest saddle by over 0.05 eV, but in two it found only a barrier 0.3 or 0.5 eV (5 or 48%) higher. Of eight with a partial or stray path, it lowered one by 1.05 eV (75% of those barriers' mean). Of 11 with no barrier, it gave a saddle in one. ", "Energies are electronic ones, extrapolated to no smearing, with no zero-point, thermal or entropy terms and no spin–orbit coupling. They hold for this slab and coverage, and the slab's size wasn't varied for this case."], "reacting_bonds": {"mechanism_searched": "The molecule's Br goes to Hf. Its H goes to OH, which leaves as H₂O.", "site_and_mechanism": "over two atoms that aren't bonded", "bonds_to_form": ["Hf115–Br145", "O130–H146"], "bonds_to_break": ["Br145–H146"], "bonds_free_to_break_or_stay": ["O130–Hf103"]}, "outcome": "No barrier was found along this path. DFT followed it downhill to the reacted state. It starts 0.21 eV below the reactants apart, with the gas's nearest atom 2.4 Å from one of the surface's. The step's largest rise is from the path's end to the products apart.", "values": [{"quantity": "barrier from the path's start to its end", "definition": "No saddle was found, in r²SCAN+rVV10. The other methods didn't test that.", "eV": {"r²SCAN+rVV10": 0.0}}, {"quantity": "largest rise", "definition": "Each method's own largest rise from one state to a later one, between the reactants and the products, among the states that it calculated. In r²SCAN+rVV10 it's from the path's end to the products apart.", "eV": {"r²SCAN+rVV10": 1.17, "HSE06-D3(BJ)": 1.07, "rev-vdW-DF2": 1.0, "RPBE": 0.36, "ωB97M-V": 1.12}, "agreement": "The slab's 4 methods with dispersion span 0.17 eV, or 15% of r²SCAN+rVV10's value.", "zero_point_term_to_add_eV": {"r²SCAN+rVV10": -0.14}}, {"quantity": "reaction energy", "definition": "The energy of the products apart less that of the reactants apart. It's negative where the step releases energy. The surface after was relaxed from this path's end, and may not be in its lowest form.", "eV": {"r²SCAN+rVV10": -0.52, "HSE06-D3(BJ)": -0.71, "rev-vdW-DF2": -0.45, "RPBE": -0.53, "ωB97M-V": -0.57}, "agreement": "The slab's 4 methods with dispersion agree on the sign, and span 0.26 eV, or 50% of r²SCAN+rVV10's value. RPBE, without dispersion, has the same sign as r²SCAN+rVV10.", "zero_point_term_to_add_eV": {"r²SCAN+rVV10": 0.04}}, {"quantity": "reaction energy before anything leaves", "definition": "The energy of the path's end less that of the reactants apart.", "eV": {"r²SCAN+rVV10": -1.7, "HSE06-D3(BJ)": -1.78, "rev-vdW-DF2": -1.45, "RPBE": -0.89, "ωB97M-V": -1.69}, "agreement": "The slab's 4 methods with dispersion agree on the sign, and span 0.33 eV, or 19% of r²SCAN+rVV10's value. RPBE, without dispersion, has the same sign as r²SCAN+rVV10.", "zero_point_term_to_add_eV": {"r²SCAN+rVV10": 0.18}}, {"quantity": "desorption energy of what leaves", "definition": "The energy of the products apart less that of the path's end. It includes the surface's relaxation afterwards, and no barrier to it was searched for.", "eV": {"r²SCAN+rVV10": 1.17, "HSE06-D3(BJ)": 1.07, "rev-vdW-DF2": 1.0, "RPBE": 0.36, "ωB97M-V": 1.12}, "agreement": "The slab's 4 methods with dispersion agree on the sign, and span 0.17 eV, or 15% of r²SCAN+rVV10's value. RPBE, without dispersion, has the same sign as r²SCAN+rVV10.", "zero_point_term_to_add_eV": {"r²SCAN+rVV10": -0.14}}], "notes": ["A separate search over sites and conformers found no product of this equation alone that lies more than 0.05 eV below this path's."], "states": {"about": "All of these are r²SCAN+rVV10's, unless a key names another method. An atom's number is its place in the cell, and a bonded neighbour is any atom within about 1.3 times the sum of the covalent radii, which at a saddle can be a mere contact. Energies count from the surface before the step, with any arriving gas far away. Stiff vibrations are the harmonic ones above 1300 cm⁻¹, of the atoms around the reacting bonds alone. A slab's gap and edges are those of the whole thin slab at its k-points, surface states and underside included, so they aren't the material's own. Where a molecule has no bound empty level, its LUMO is a state of its box. The dipole is the whole cell's, and is positive where its positive end is on top.", "in_order": [{"state": "the surface before the step", "is": "a minimum", "lengths_Å": {"O130–Hf103": 2.09}, "stiff_vibrations_per_cm": [3608, 3829], "bonded_neighbours_Å": {"Hf103": "O109 2.06, O130 2.09, O97 2.11, O108 2.15, O118 2.18, O94 2.18, O85 2.26", "Hf115": "O92 1.98, O109 2.05, O95 2.11, O119 2.15, O125 2.16, O121 2.18", "O130": "H142 0.96, Hf103 2.09"}, "bader_charges_e": {"Hf103": 2.72, "Hf115": 2.72, "O130": -1.27}, "gap_eV": {"r²SCAN+rVV10": 4.85, "HSE06-D3(BJ)": 5.89}, "band_edges_from_the_vacuum_eV": {"r²SCAN+rVV10": {"highest_filled": -6.57, "lowest_empty": -1.72}, "HSE06-D3(BJ)": {"highest_filled": -7.28, "lowest_empty": -1.39}}, "dipole_e_Å": 0.0}, {"state": "the arriving gas", "is": "a molecule of HBr", "lengths_Å": {"Br145–H146": 1.42}, "stiff_vibrations_per_cm": [2637], "bonded_neighbours_Å": {"Br145": "H146 1.42", "H146": "Br145 1.42"}, "bader_charges_e": {"Br145": -0.13, "H146": 0.13}, "homo_lumo_gap_eV": {"r²SCAN+rVV10": 6.8, "HSE06-D3(BJ)": 7.31}}, {"state": "the path's start", "is": "no minimum, but the point from which DFT's free relaxation began, as the potential's search placed it", "energy_eV": -0.21, "lengths_Å": {"Hf115–Br145": 4.78, "O130–H146": 2.54, "Br145–H146": 1.42, "O130–Hf103": 2.11}}, {"state": "the path's end", "is": "a minimum", "energy_eV": -1.7, "lengths_Å": {"Hf115–Br145": 2.79, "O130–H146": 1.0, "Br145–H146": 3.27, "O130–Hf103": 2.29}, "stiff_vibrations_per_cm": [1631, 3114, 3747, 3800], "bonded_neighbours_Å": {"Hf103": "O109 2.05, O97 2.10, O108 2.13, O85 2.15, O94 2.16, O118 2.17, O130 2.29", "Hf115": "O109 2.07, O92 2.07, O95 2.13, O119 2.16, O121 2.18, O125 2.25, Br145 2.79", "O130": "H142 0.97, H146 1.00, Hf103 2.29", "Br145": "Hf115 2.79", "H146": "O130 1.00"}, "bader_charges_e": {"Hf103": 2.72, "Hf115": 2.7, "O130": -1.25, "Br145": -0.72, "H146": 0.65}, "gap_eV": {"r²SCAN+rVV10": 4.74, "HSE06-D3(BJ)": 5.6}, "dipole_e_Å": -0.16}, {"state": "the surface after the step", "is": "a minimum", "lengths_Å": {"Hf115–Br145": 2.77}, "stiff_vibrations_per_cm": [3858], "bonded_neighbours_Å": {"Hf103": "O109 2.02, O85 2.07, O97 2.10, O118 2.10, O108 2.14, O94 2.16", "Hf115": "O92 2.06, O109 2.12, O119 2.15, O121 2.17, O95 2.18, O125 2.18, Br145 2.77", "Br145": "Hf115 2.77"}, "bader_charges_e": {"Hf103": 2.68, "Hf115": 2.71, "Br145": -0.72}, "gap_eV": {"r²SCAN+rVV10": 4.58, "HSE06-D3(BJ)": 5.43}, "band_edges_from_the_vacuum_eV": {"r²SCAN+rVV10": {"highest_filled": -6.59, "lowest_empty": -2.0}, "HSE06-D3(BJ)": {"highest_filled": -7.11, "lowest_empty": -1.68}}, "dipole_e_Å": -0.23}, {"state": "the leaving gas", "is": "a molecule of H₂O", "lengths_Å": {"O130–H146": 0.96}, "stiff_vibrations_per_cm": [1642, 3809, 3913], "bonded_neighbours_Å": {"O130": "H146 0.96, H142 0.96", "H146": "O130 0.96"}, "bader_charges_e": {"O130": -1.14, "H146": 0.57}, "homo_lumo_gap_eV": {"r²SCAN+rVV10": 7.22, "HSE06-D3(BJ)": 7.97}}]}, "structures": {"about": "Positions in Å of the reacting groups and the atoms that hold them, with the vacuum along +z. The minima and saddles are r²SCAN+rVV10's. The slab is periodic in its plane, so two bonded atoms may be printed a cell apart.", "the path's start": "O85 1.62 5.61 12.58; O92 -0.24 2.66 13.63; O94 3.23 7.22 13.94; O95 -3.03 3.55 13.95; O97 2.43 3.68 14.20; Hf103 1.99 5.65 14.81; O108 0.90 7.50 14.86; O109 0.01 5.10 14.94; Hf115 -1.27 3.50 15.11; O118 4.03 5.30 15.49; O119 -2.23 1.62 15.48; O121 -2.38 5.31 15.64; O125 0.39 2.64 16.20; O130 1.68 5.42 16.89; H142 2.50 5.44 17.39; Br145 -0.62 4.16 19.80; H146 0.31 4.80 18.95", "the path's end": "O85 1.62 5.62 12.60; O92 -0.24 2.65 13.68; O94 3.20 7.22 13.92; O95 -3.03 3.54 13.98; O97 2.45 3.66 14.17; Hf103 1.98 5.63 14.72; O108 0.93 7.46 15.07; O109 0.02 5.08 14.97; Hf115 -1.31 3.51 15.23; O118 3.98 5.32 15.49; O119 -2.22 1.56 15.40; O121 -2.40 5.37 15.56; O125 0.56 2.67 16.16; O130 1.77 4.94 16.89; H142 2.66 4.71 17.22; Br145 -1.73 3.52 17.98; H146 1.27 4.08 16.80"}, "run_times": ["search for the step's paths with the learned potential PET-MAD and D3(BJ) (146 atoms): 1,935 s on 16 vCPUs (Intel Xeon).", "starts for a second search with the learned potential PET-MAD and D3(BJ) (146 atoms): 281 s on 8 vCPUs (Intel Xeon).", "searches for saddles and their ends with a learned potential, and not DFT (146 atoms): 14 s on one shared H100.", "r²SCAN+rVV10 relaxation, with the learned potential PET-MAD choosing the steps, 8 runs (143 to 144 atoms): 55 to 99 s each on 16 vCPUs (AMD EPYC, Intel Xeon).", "r²SCAN+rVV10 single point, with a search for lower electronic states, 10 runs (143 to 146 atoms): 137 to 461 s each on 16 vCPUs (AMD EPYC, Intel Xeon, Intel Xeon 6975P-C, Intel Xeon Platinum 8124M).", "r²SCAN+rVV10 relaxation of a molecule in the DFT code, with the learned potential PET-MAD choosing the steps, 2 runs (2 to 3 atoms): 13 to 30 s each on 8 vCPUs (AMD EPYC).", "r²SCAN+rVV10 single point of a molecule in the DFT code, with a search for lower electronic states, 2 runs (2 to 3 atoms): 16 to 21 s each on 8 vCPUs (AMD EPYC).", "r²SCAN+rVV10 search for saddles and their ends in the DFT code, with the learned potential PET-MAD choosing the steps (146 atoms): 328 s on 16 vCPUs (AMD EPYC).", "search for the lowest product with the learned potential PET-MAD and D3(BJ) (146 atoms): 714 s on 16 vCPUs (AMD EPYC).", "first guesses at the step's saddles with the learned potential PET-MAD and D3(BJ) (146 atoms): 361 s on 16 vCPUs (Intel Xeon).", "relaxations with a learned potential, and not DFT (143 atoms): 22 s on one shared H100.", "checks of the proposed structures with the learned potential PET-MAD and D3(BJ) (146 atoms): 42 s on 8 vCPUs (Intel Xeon).", "relaxations with the learned potential PET-MAD and D3(BJ) (143 atoms): 85 s on 8 vCPUs (AMD EPYC).", "rev-vdW-DF2 single point of a molecule in the DFT code, with a search for lower electronic states, 2 runs (2 to 3 atoms): 11 to 17 s each on 8 vCPUs (AMD EPYC).", "RPBE single point of a molecule in the DFT code, with a search for lower electronic states, 2 runs (2 to 3 atoms): 6 to 10 s each on 8 vCPUs (AMD EPYC).", "HSE06-D3(BJ) single point of a molecule in the DFT code, with a search for lower electronic states, 2 runs (2 to 3 atoms): 13 to 16 s each on 8 vCPUs (AMD EPYC).", "ωB97M-V single point of a molecule in the DFT code, with a search for lower electronic states, 2 runs (2 to 3 atoms): 33 to 43 s each on 8 vCPUs (AMD EPYC).", "rev-vdW-DF2 single point, with a search for lower electronic states (144 atoms): 79 s on 16 vCPUs (AMD EPYC).", "RPBE single point, with a search for lower electronic states (144 atoms): 61 s on 16 vCPUs (AMD EPYC).", "HSE06-D3(BJ) single point, with a search for lower electronic states (144 atoms): 20 s on one H100.", "ωB97M-V single point, with a search for lower electronic states (144 atoms): 50 s on one H200.", "rev-vdW-DF2 single points on 2 structures in the DFT code, with a search for lower electronic states (146 atoms): 173 s on 16 vCPUs (AMD EPYC).", "RPBE single points on 2 structures in the DFT code, with a search for lower electronic states (146 atoms): 119 s on 16 vCPUs (AMD EPYC).", "HSE06-D3(BJ) single points on 2 structures in the DFT code, with a search for lower electronic states (146 atoms): 41 s on one H100.", "ωB97M-V single points on 2 structures in the DFT code, with a search for lower electronic states (146 atoms): 107 s on one H200.", "r²SCAN+rVV10 force constants by finite differences in the DFT code, 3 runs (143 to 146 atoms): 719 to 1,080 s each on 16 vCPUs (AMD EPYC).", "r²SCAN+rVV10 force constants by finite differences in the DFT code, 2 runs (2 to 3 atoms): 20 to 48 s each on 8 vCPUs (AMD EPYC)."]}